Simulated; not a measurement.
{"property": "formation energy and charge levels of a defect in a 2D semiconductor or insulator", "host": "monolayer h-BN (honeycomb)", "formula": "BN", "defect": "an adatom of Si", "symbol": "Si_ad", "series": ["Adatoms on monolayer h-BN, with what is put in changing", "Monolayers with Si as an adatom, with the host changing"], "method": "Plane-wave PAW DFT in our DFT code, on a free-standing monolayer that repeats only in its plane, with no symmetry and no vibrations. r²SCAN+rVV10 made 95 rough relaxations in a cell of 50 sites at one k-point, from different sites, remade bonds, random moves and net spins, and from the lowest neutral shapes among 120 relaxations in the learned potential PET-MAD and in another. r²SCAN+rVV10 relaxed the lowest few at each charge in the main cell of 162 sites at Γ, and HSE06, which has no dispersion here, relaxed the lowest few of those, and each charge's shape at the next. r²SCAN+rVV10 also tried HSE06's lowest. rev-vdW-DF2 relaxed only r²SCAN+rVV10's lowest, or failing that HSE06's. Each of these three functionals has its own lattice, which is held. Forces were brought under 0.025 eV/Å. The charges from −2 to +2 were tried. The screened hybrid is a single point on HSE06's structure. It is r²SCAN with a share of exact exchange that follows the sheet's calculated screening, from 18% at short range to 100% at long range. Spin–orbit coupling is only in the values that name it, which are single points with any moment along the normal. Each listed charge's lowest state in the main cell was tested by our DFT code's search for lower electronic states. A charged cell is corrected to a lone defect by our own form of the dielectric-slab correction (after Komsa and others, Phys. Rev. X 4, 031044), with r²SCAN+rVV10's static polarisabilities and the far atoms' potentials.", "lab_check_and_known_error": "This kind missed its lab check for levels, sites and ionisation energies, and passed it for the type of doping. The levels were measured by tunnelling in Mo and W dichalcogenides on substrates, while these sheets are free, and are themselves uncertain by 0.1 to 0.35 eV. With spin–orbit shifts added, HSE06's one-electron levels missed 21 measured depths by 0.30 eV on average (14% of the gap, against a mark of 10%), mostly by being shallower, and ordered 87% of clearly different pairs rightly. Its charge transition levels missed 12 by 0.29 eV (15%), the screened hybrid's by 0.27 (14%), and both ordered only 55% rightly. HSE06 had the measured type of doping in 24 of 26 cases, and the site, shape or spin in 10 of 14, some of them measured on thicker crystals, and two hosts' ionisation energies missed by 3% on average. Before doubtful measurements were set aside those were 25 of 29, 10 of 15 and, for three hosts, 6%. No formation energy was checked against a measurement. In r²SCAN+rVV10, and mostly in Mo and W dichalcogenides, a cell about twice as large moved formation energies and levels by 0.02 eV on average (under 1% of the mean energy or gap), though a shallow carrier's can move by 0.2. In that functional VASP repeated 49 formation energies to 0.02 eV on average (0.7% of their mean size), and 99 levels to under 0.01 eV (0.3% of the gap). In 59 cases from across this kind, a search with three times the starts found an HSE06 state that was over 0.1 eV lower (4% of a typical gap) at 10 of 195 charges, by up to 0.85 eV, though at none in a Mo or W dichalcogenide.", "definitions": "A defect counts as named while its guests stay near their sites and no other atom leaves its own by most of a bond. Other defects of the same atoms, such as swaps, weren't searched in full. Charge transition levels are thermodynamic, between the lowest shapes and spins found at each charge, and include the weakly screened energy of charging a sheet in vacuum. Of the band gaps, only the screened hybrid's and G₀W₀'s have that energy too, so a level just beyond another method's edge (a negative depth) can be inside a free sheet's gap. The screened hybrid's depths can be a few tenths of an eV too large, as its gap is mostly wider than G₀W₀'s and lacks spin–orbit coupling. A substrate or a dielectric would narrow the gap, and make donors and acceptors shallower. A carrier spreads over the cell if its mean weight on the outer half of the atoms is over 60% of that on all. A charge that is only such a carrier isn't counted, and a method that doesn't hold a charge has no value for its levels. A defect that is positive at mid-gap acts as a donor, and one that is negative as an acceptor, while a neutral one may still be a deep trap. There two charges are given where a level lies within 0.1 eV, and a neutral defect's spread carrier counts as given up. The screening length is 2π times the in-plane polarisability. One-electron levels are Kohn–Sham eigenvalues above that method's valence band, aligned by the far atoms with no charge correction. They're among the ten bands on either side of the last filled one, less those that spread over the cell. Without spin or spin–orbit coupling each holds two electrons. HSE06's solid reservoirs have r²SCAN+rVV10's cells, which are scaled to its own minimum unless they hold layers, chains or molecules. In a limit that is rich in one of the host's elements, the monolayer sets the other's, and no further compound is considered. A method in which the monolayer is unstable against its elements has no such limits. Heights count from the bent sheet, and nearest atoms are in Å from the defect's middle, with z along the normal. Moments are Hirshfeld's. A small v is a vacancy.", "notes": ["The bottom of this sheet's conduction band is a weakly bound state near the vacuum level, so depths from it are less sure.", "At the charge -2, HSE06 didn't hold a further electron at the defect.", "In the screened hybrid the charge +2 is stable over less than 0.15 eV, which is within the method's error."], "host_values": {"lattice_constants_Å": {"HSE06": [2.495], "r²SCAN+rVV10": [2.499], "rev-vdW-DF2": [2.509]}, "bonds_in_HSE06_Å": {"B–N": [1.44]}, "band_gap_eV": {"HSE06": 5.67, "screened hybrid": 7.72, "r²SCAN+rVV10": 5.21, "rev-vdW-DF2": 4.36, "r²SCAN+rVV10 with spin–orbit coupling": 5.21, "G₀W₀ from r²SCAN, on HSE06's structure": 7.34}, "valence_band_from_the_vacuum_eV": {"HSE06": -6.57, "screened hybrid": -7.85, "r²SCAN+rVV10": -6.04, "rev-vdW-DF2": -5.97, "r²SCAN+rVV10 with spin–orbit coupling": -6.04}, "static_screening_length_in_r²SCAN+rVV10_Å": 8.6, "formation_energy_eV_per_formula_unit": {"HSE06": -2.67, "r²SCAN+rVV10": -2.69, "rev-vdW-DF2": -2.55}}, "formation_energy_when_neutral_eV": {"from diamond-structure Si": {"HSE06": 4.08, "r²SCAN+rVV10": 4.06, "rev-vdW-DF2": 3.88}}, "energy_released_as_the_free_neutral_atom_joins_the_sheet_eV": {"HSE06": 0.5, "r²SCAN+rVV10": 0.75, "rev-vdW-DF2": 0.75}, "charge_with_the_Fermi_level_at_mid_gap": {"HSE06": "0", "screened hybrid": "0", "r²SCAN+rVV10": "0", "rev-vdW-DF2": "0"}, "charges_stable_within_the_gap": {"HSE06": [1, 0, -1], "screened hybrid": [2, 1, 0, -1]}, "charge_transition_levels": [{"transition": "(+2/+1)", "from_the_vacuum_eV": {"HSE06": -7.65, "screened hybrid": -7.81, "r²SCAN+rVV10": -7.67, "rev-vdW-DF2": -7.66, "r²SCAN+rVV10 with spin–orbit coupling": -7.67}, "above_the_valence_band_eV": {"HSE06": -1.08, "screened hybrid": 0.04, "r²SCAN+rVV10": -1.63, "rev-vdW-DF2": -1.69, "r²SCAN+rVV10 with spin–orbit coupling": -1.63}, "below_the_conduction_band_eV": {"HSE06": 6.75, "screened hybrid": 7.68, "r²SCAN+rVV10": 6.84, "rev-vdW-DF2": 6.05, "r²SCAN+rVV10 with spin–orbit coupling": 6.84}}, {"transition": "(+1/0)", "from_the_vacuum_eV": {"HSE06": -5.27, "screened hybrid": -5.41, "r²SCAN+rVV10": -5.31, "rev-vdW-DF2": -5.34, "r²SCAN+rVV10 with spin–orbit coupling": -5.31}, "above_the_valence_band_eV": {"HSE06": 1.3, "screened hybrid": 2.44, "r²SCAN+rVV10": 0.73, "rev-vdW-DF2": 0.63, "r²SCAN+rVV10 with spin–orbit coupling": 0.73}, "below_the_conduction_band_eV": {"HSE06": 4.37, "screened hybrid": 5.28, "r²SCAN+rVV10": 4.47, "rev-vdW-DF2": 3.73, "r²SCAN+rVV10 with spin–orbit coupling": 4.47}}, {"transition": "(0/-1)", "from_the_vacuum_eV": {"HSE06": -1.78, "screened hybrid": -1.75, "r²SCAN+rVV10": -1.81, "rev-vdW-DF2": -2.13, "r²SCAN+rVV10 with spin–orbit coupling": -1.81}, "above_the_valence_band_eV": {"HSE06": 4.79, "screened hybrid": 6.1, "r²SCAN+rVV10": 4.23, "rev-vdW-DF2": 3.84, "r²SCAN+rVV10 with spin–orbit coupling": 4.23}, "below_the_conduction_band_eV": {"HSE06": 0.88, "screened hybrid": 1.62, "r²SCAN+rVV10": 0.98, "rev-vdW-DF2": 0.52, "r²SCAN+rVV10 with spin–orbit coupling": 0.98}}], "agreement_of_the_methods": "HSE06, r²SCAN+rVV10 and rev-vdW-DF2 agree on the sign of the formation energy from the elements, and span 0.20 eV, or 5% of the largest. HSE06, screened hybrid, r²SCAN+rVV10 and rev-vdW-DF2 agree on its charge at mid-gap. From the vacuum, the 4 functionals' (+2/+1) levels span 0.16 eV, or 3% of HSE06's gap. From the vacuum, the 4 functionals' (+1/0) levels span 0.14 eV, or 2% of HSE06's gap. From the vacuum, the 4 functionals' (0/-1) levels span 0.38 eV, or 7% of HSE06's gap.", "states": [{"charge": 2, "method": "HSE06", "net_spin_μB": 0, "structure": "One Si lies 1.66 Å from the sheet's middle plane, in a hollow, with 3 N at 2.09 Å and 3 B at 2.32 Å.", "Bader_charges_e": ["Si +1.52"], "one_electron_levels_in_the_gap_eV": {"HSE06": ["2.25 (×2): empty, 59% on Si, 26% on N, 15% on B", "3.94 (×3): empty, 54% on B, 26% on N, 21% on Si", "4.58: empty, 58% on B, 35% on N, 7% on Si", "5.01 (×2): empty, 73% on B, 25% on N", "5.66: empty, 72% on B, 28% on N"], "r²SCAN+rVV10 with spin–orbit coupling": ["1.39 (×2): empty", "1.42 (×2): empty", "3.22 (×4): empty", "3.25 (×2): empty", "3.98 (×2): empty", "4.28 (×4): empty", "4.91 (×2): empty", "4.97 (×2): empty"]}, "charge_correction_eV": 3.64, "nearest_atoms": ["Si 0.00 0.00 1.74", "N -1.22 0.70 0.20", "N 1.22 0.70 0.20", "N 0.00 -1.41 0.20", "B 0.00 1.50 -0.03", "B -1.30 -0.76 -0.03", "B 1.30 -0.76 -0.03"]}, {"charge": 1, "method": "HSE06", "net_spin_μB": 1, "structure": "One Si lies 1.99 Å from the sheet's middle plane, in a hollow, with 2 N at 2.17 and 2.19 Å and 1 B at 2.24 Å. The sheet bends by 0.2 Å across the cell.", "largest_moments_μB": ["Si 0.71", "N 0.05"], "Bader_charges_e": ["Si +0.81"], "one_electron_levels_in_the_gap_eV": {"HSE06": ["0.60: up, filled, 70% on Si, 20% on N, 10% on B", "3.42: up, empty, 72% on Si, 17% on N, 10% on B", "4.16: up, empty, 42% on Si, 31% on B, 26% on N", "5.17 (×2): up, empty, 62% on B, 26% on N, 12% on Si", "5.57: up, empty, 74% on B, 24% on N", "5.62: up, empty, 56% on B, 37% on N, 7% on Si", "2.99: down, empty, 62% on Si, 19% on N, 18% on B", "3.66: down, empty, 73% on Si, 17% on N, 10% on B", "4.45: down, empty, 37% on B, 37% on Si, 26% on N", "5.22: down, empty, 71% on B, 26% on N", "5.29: down, empty, 53% on B, 29% on N, 18% on Si", "5.58: down, empty, 74% on B, 24% on N"], "r²SCAN+rVV10 with spin–orbit coupling": ["0.45: filled", "2.32: empty", "2.64: empty", "2.79: empty", "3.35: empty", "3.74: empty", "4.43: empty", "4.48: empty", "4.51: empty", "4.66: empty", "4.82 (×2): empty", "4.97: empty", "5.06 (×2): empty", "5.10: empty", "5.20: empty"]}, "charge_correction_eV": 0.91, "nearest_atoms": ["Si 0.00 0.00 2.10", "N 0.66 1.01 0.30", "N -0.55 -1.10 0.29", "B 0.73 -0.43 0.03", "B -0.60 1.78 0.10", "B -1.85 -0.38 0.09", "N -1.82 1.04 -0.04"]}, {"charge": 0, "method": "HSE06", "net_spin_μB": 2, "structure": "One Si lies 2.34 Å from the sheet's middle plane, in line with a site of N along the normal, with 1 N at 2.18 Å. The sheet bends by 0.2 Å across the cell.", "largest_moments_μB": ["Si 1.52", "B 0.06", "B 0.06", "B 0.06", "N 0.06"], "Bader_charges_e": ["Si +0.11"], "one_electron_levels_in_the_gap_eV": {"HSE06": ["2.23 (×2): up, filled, 76% on Si, 13% on N, 11% on B", "5.54: up, empty, 57% on Si, 22% on N, 20% on B", "4.74 (×2): down, empty, 61% on Si, 23% on B, 16% on N"], "r²SCAN+rVV10 with spin–orbit coupling": ["2.00 (×2): filled", "4.01 (×2): empty", "4.89: empty"]}, "nearest_atoms": ["Si 0.00 0.00 2.56", "N 0.00 0.00 0.38", "B 0.00 -1.47 0.25", "B 1.27 0.74 0.25", "B -1.27 0.74 0.25"], "next_states_found": [{"higher_by_eV": {"HSE06": 0.68}, "net_spin_μB": 0, "structure": "One Si lies 2.08 Å from the sheet's middle plane, bridging two atoms, with 1 N at 2.00 Å and 1 B at 2.09 Å. The sheet bends by 0.5 Å across the cell."}, {"higher_by_eV": {"HSE06": 0.75}, "net_spin_μB": 0, "structure": "One Si lies 2.03 Å from the sheet's middle plane, leaning from its nearest atom, with 1 B at 2.01 Å. The sheet bends by 0.4 Å across the cell."}]}, {"charge": -1, "method": "HSE06", "net_spin_μB": 1, "structure": "One Si lies 2.16 Å from the sheet's middle plane, in line with a site of N along the normal, with 1 B at 2.09 Å and 1 N at 2.13 Å. The sheet bends by 0.5 Å across the cell.", "largest_moments_μB": ["Si 0.71"], "Bader_charges_e": ["Si +0.08"], "one_electron_levels_in_the_gap_eV": {"HSE06": ["0.07: up, filled, 63% on N, 26% on Si, 12% on B", "0.24: up, filled, 84% on N, 12% on B", "0.44: up, filled, 84% on N, 16% on B", "3.44: up, filled, 48% on Si, 31% on B, 21% on N", "3.68: up, filled, 71% on Si, 16% on B, 14% on N", "0.21: down, filled, 83% on N, 13% on B", "0.38: down, filled, 49% on N, 43% on Si, 8% on B", "0.46: down, filled, 84% on N, 16% on B", "3.58: down, filled, 47% on Si, 32% on B, 21% on N"], "r²SCAN+rVV10 with spin–orbit coupling": ["0.05: filled", "0.22 (×2): filled", "0.33: filled", "0.46 (×2): filled", "3.24: filled", "3.33: filled", "3.37: filled", "4.94: empty"]}, "charge_correction_eV": 0.98, "nearest_atoms": ["Si 0.00 0.00 2.58", "B 1.00 0.60 0.85", "N -0.29 -0.15 0.48", "B -1.53 0.59 0.39", "B -0.27 -1.58 0.37"], "next_states_found": [{"higher_by_eV": {"HSE06": 0.22}, "net_spin_μB": 3, "structure": "One Si lies 3.50 Å from the sheet's middle plane, in line with a site of B along the normal, with 1 B at 3.46 Å. No covalent bond's length joins the Si to the sheet."}]}], "lowest_neutral_shapes_of_the_search": [{"method": "r²SCAN+rVV10, roughly, in the small cell", "above_the_lowest_eV": 0.0, "net_spin_μB": 2, "structure": "One Si lies 2.32 Å from the sheet's middle plane, in line with a site of N along the normal, with 1 N at 2.17 Å."}, {"method": "r²SCAN+rVV10, roughly, in the small cell", "above_the_lowest_eV": 0.75, "net_spin_μB": 0, "structure": "One Si lies 2.06 Å from the sheet's middle plane, bridging two atoms, with 1 N at 1.99 Å and 1 B at 2.09 Å. The sheet bends by 0.3 Å across the cell."}, {"method": "r²SCAN+rVV10, roughly, in the small cell", "above_the_lowest_eV": 0.83, "net_spin_μB": 0, "structure": "One Si lies 2.03 Å from the sheet's middle plane, leaning from its nearest atom, with 1 B at 2.02 Å. The sheet bends by 0.2 Å across the cell."}], "run_times": ["r²SCAN+rVV10 single point in our DFT code (50 atoms): 9 s on 4 vCPUs (AMD EPYC).", "r²SCAN+rVV10 rough relaxations of the search, up to eight in turn, in our DFT code, 20 runs (51 atoms): 39 to 1,742 s each on 4 vCPUs (AMD EPYC, Intel Xeon).", "relaxations with a learned potential, and not DFT (51 atoms): 8 s on one shared H100.", "relaxations with the learned potential PET-MAD, and not DFT (51 atoms): 232 s on 16 vCPUs (AMD EPYC).", "r²SCAN+rVV10 single point in our DFT code, 6 runs (162 to 163 atoms): 28 to 284 s each on 16 vCPUs (AMD EPYC, Intel Xeon).", "r²SCAN+rVV10 relaxation in our DFT code, 11 runs (163 atoms): 59 to 4,294 s each on 16 vCPUs (AMD EPYC, Intel Xeon).", "HSE06 single point in our DFT code (162 atoms): 16 s on one H200.", "HSE06 relaxation in our DFT code, 8 runs (163 atoms): 13 to 54 s each on one H200.", "HSE06 relaxation in our DFT code, 4 runs (163 atoms): 329 to 1,196 s each on 16 vCPUs (AMD EPYC, Intel Xeon).", "HSE06 search for a lower electronic state in our DFT code, 2 runs (163 atoms): 25 to 29 s each on one H200.", "r²SCAN+rVV10 search for a lower electronic state in our DFT code, 4 runs (163 atoms): 109 to 426 s each on 16 vCPUs (AMD EPYC, Intel Xeon).", "screened hybrid single point in our DFT code (162 atoms): 33 s on one H200.", "screened hybrid single point with a search for a lower electronic state in our DFT code, 2 runs (163 atoms): 2,395 to 6,490 s each on 16 vCPUs (Intel Xeon).", "rev-vdW-DF2 single point in our DFT code (162 atoms): 27 s on 16 vCPUs (AMD EPYC).", "rev-vdW-DF2 relaxation with a search for a lower electronic state in our DFT code, 4 runs (163 atoms): 161 to 1,144 s each on 16 vCPUs (Intel Xeon).", "r²SCAN+rVV10 spin–orbit single point in our DFT code (162 atoms): 14 s on one H200.", "r²SCAN+rVV10 spin–orbit single point with a search for a lower electronic state in our DFT code, 4 runs (163 atoms): 53 to 252 s each on 32 vCPUs (AMD EPYC).", "HSE06 search for a lower electronic state in our DFT code, 2 runs (163 atoms): 757 to 992 s each on 16 vCPUs (AMD EPYC).", "screened hybrid single point with a search for a lower electronic state in our DFT code, in which at least one calculation stopped for want of memory, 2 runs (163 atoms): 4,009 to 5,726 s each on 16 vCPUs (Intel Xeon).", "screened hybrid single point with a search for a lower electronic state in our DFT code, 2 runs (163 atoms): 2,129 to 2,426 s each on 60 vCPUs (Intel Xeon)."]}